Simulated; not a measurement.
{"formula": "Ca2Ru2Ga2C", "space_group": "C2/m", "property": "relaxed structure and formation energy", "method": {"name": "r²SCAN", "program": "dft", "known_error": "On alloys and other crystals with few anions or none in our tests, it missed measured formation enthalpies by 0.05 eV per atom and volumes by 1.5% on average. Its competing phases and elements may have used any of our builds. Put on one zero, their energies agreed within 0.13 meV per atom in nine of ten, but about one magnetic run in fifty ended in another state."}, "notes": ["A learned potential took the relaxation's first steps, and DFT finished it. No distortion of lower symmetry was looked for, except any that an order of spins or orbitals brings, so the crystal may be unstable against one.", "The hull is built from a list of measured and predicted phases of these elements, in the same method. Most of those were relaxed by a learned potential and then loosely by DFT, which in a few left the potential's cell as it was.", "In our tests the cohesive energies of 22 transition metals missed by 0.4 eV per atom on average, and a compound carries its elements' errors in proportion.", "The states at the Fermi level are averaged over about 0.1 eV.", "Our list of phases has no other structure of this formula, so none was compared."], "structure": {"cell": {"a": 11.111, "b": 4.148, "c": 7.277, "beta": 129.81}, "sites": [["Ca", "4i", 0.4351, 0, 0.7045], ["Ru", "4i", 0.196, 0, 0.0865], ["Ga", "4i", 0.156, 0, 0.7066], ["C", "2a", 0, 0, 0]], "relaxed_in": "r²SCAN", "before_relaxation": {"source": "a calculated one from the Alexandria database", "space_group": "C2/m", "cell": {"a": 11.2, "b": 4.127, "c": 7.344, "beta": 129.24}, "sites": [["Ca", "4i", 0.4348, 0, 0.706], ["Ru", "4i", 0.195, 0, 0.0834], ["Ga", "4i", 0.1532, 0, 0.701], ["C", "2a", 0, 0, 0]]}}, "values": {"formation_energy_eV_per_atom": -0.432, "energy_above_hull_meV_per_atom": 0, "cohesive_energy_eV_per_atom": 4.72, "band_gap_eV": 0.0, "states_at_fermi_level_per_eV_per_atom": 0.58, "unenhanced_sommerfeld_coefficient_mJ_per_K2_per_mol_of_atoms": 1.36, "density_g_per_cm3": 5.59, "volume_Å3_per_atom": 18.41, "magnetic_order": "none", "dimensions_of_bonding": 3, "is_polar": false, "nearest_neighbours_Å": {"Ru–C": 1.84, "Ru–Ga": 2.47, "Ca–C": 2.73}, "neighbours": {"Ca": "2 C at 2.73 Å (99° apart), 5 Ga (1 at 3.11, 2 at 3.21 and 2 at 3.23 Å) and 6 Ru at 3.18 to 3.46 Å", "Ru": "1 C at 1.84 Å, 3 Ga (2 at 2.47 and 1 at 2.50 Å), 2 Ru at 3.04 Å and 6 Ca at 3.18 to 3.46 Å", "Ga": "3 Ru (2 at 2.47 and 1 at 2.50 Å), 1 Ga at 2.78 Å and 5 Ca (1 at 3.11, 2 at 3.21 and 2 at 3.23 Å)", "C": "2 Ru at 1.84 Å (180° apart) and 4 Ca at 2.73 Å"}, "shortest_distances_of_other_pairs_Å": {"Ca–Ca": 3.55}, "lowest_mixture_of_other_formulas": [{"formula": "CaRuGa2", "space_group": "Pnma", "share_of_atoms": 0.381, "formation_energy_eV_per_atom": -0.491, "structure_is_by_analogy": true}, {"formula": "Ca3Ru2Ga3", "space_group": "Pnma", "share_of_atoms": 0.254, "formation_energy_eV_per_atom": -0.438, "structure_is_from": "Alexandria"}, {"formula": "Ca2C3", "space_group": "C2/m", "share_of_atoms": 0.238, "formation_energy_eV_per_atom": -0.28, "structure_is_from": "our own calculations"}, {"formula": "Ru", "share_of_atoms": 0.127}], "energy_above_that_mixture_meV_per_atom": -67}, "notes_on_the_results": {"notes": ["The formation energy is relative to fcc Ca, hcp Ru, α-Ga and graphite.", "The relaxed crystal is itself among the listed phases, one from Alexandria.", "No lower state came from starting with parallel or opposed spins."]}, "run_times": {"relaxation_and_ground_state": ["The learned potential PET-MAD, first guess at the structure, which DFT may not use (7 atoms): 14 s on 4 vCPUs (AMD EPYC).", "r²SCAN single point, 8 runs (7 atoms): from 11 s (72 k-points, spin-polarised) to 29 s (288 k-points, spin-polarised, light settings) on 4 vCPUs (AMD EPYC), summing to 2.2 min.", "r²SCAN single point, 5 runs: from 9 s (7 atoms, 720 k-points) to 12 s (14 atoms, 150 k-points, spin-polarised, light settings) on 16 vCPUs (AMD EPYC), summing to 53 s.", "r²SCAN relaxation (7 atoms, 300 k-points, 6 steps): 14 s on 16 vCPUs (AMD EPYC).", "r²SCAN single point with band energies (7 atoms, 360 k-points, bands at 477 k-points): 11 s on 16 vCPUs (AMD EPYC).", "Together these used 30 vCPU-minutes."]}}